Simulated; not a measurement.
{"material": "amorphous As₂₉Ge₂₂Sb₁₀Te₃₉", "nominal_atomic_percent": {"As": 29.0, "Ge": 22.0, "Sb": 10.0, "Te": 39.0}, "how_its_cells_were_made": "A learned potential (a NEP) cooled 6 melts of about 100 atoms (starting temperature 1200 K) at 0.7 K/ps, under 0.3 GPa, and another, PET-MAD, annealed them. VASP, in r²SCAN+rVV10 without spin, then relaxed each glass's atoms and volume at 0 K. The melts were cooled under a load, which was chosen to bring six trial glasses near their measured densities. So fast a quench leaves more disorder than a real glass has, and the composition may really crystallise or unmix.", "cell": "Number 5 of 6. One cell's values scatter about the glass's.", "atoms_in_the_cell": {"As": 28, "Ge": 21, "Sb": 10, "Te": 38}, "structure": {"method": "A learned potential's quench, last relaxed in r²SCAN+rVV10 by our DFT code.", "cubic_cell_side_angstrom": 14.318, "positions_angstrom": {"As": [[12.06, 2.19, 1.05], [5.55, 14.29, 14.11], [4.66, 6.28, 2.04], [10.12, 1.08, 14.19], [4.8, 12.84, 1.75], [0.16, 0.15, 13.03], [3.83, 1.99, 2.9], [1.1, 14.24, 8.62], [8.15, 2.34, 6.87], [14.31, 10.27, 4.35], [13.49, 0.14, 0.92], [14.24, 5.51, 10.56], [11.87, 14.21, 10.16], [14.01, 3.82, 8.73], [13.06, 0.33, 7.99], [6.77, 7.57, 4.71], [9.3, 4.52, 5.45], [4.29, 6.93, 4.43], [9.87, 12.71, 5.82], [13.1, 1.57, 11.58], [12.19, 10.65, 7.87], [0.83, 8.11, 8.9], [13.07, 4.51, 12.64], [8.51, 0.14, 1.5], [2.75, 2.41, 11.13], [4.19, 9.37, 13.75], [9.06, 1.84, 3.25], [11.46, 1.37, 3.32]], "Ge": [[12.21, 12.76, 6.63], [8.68, 0.51, 5.29], [1.97, 1.83, 13.47], [7.04, 4.27, 12.37], [10.95, 7.0, 8.21], [8.8, 7.6, 1.36], [0.64, 1.94, 10.0], [7.06, 5.52, 5.97], [6.0, 12.5, 10.95], [12.24, 6.47, 14.19], [3.43, 11.58, 0.14], [6.42, 12.52, 7.11], [0.28, 10.53, 8.45], [2.08, 4.74, 11.5], [4.85, 8.74, 1.71], [1.57, 8.62, 0.51], [11.54, 13.34, 14.21], [9.3, 7.42, 11.84], [9.71, 4.88, 7.9], [3.7, 10.06, 7.99], [12.52, 9.35, 5.83]], "Sb": [[11.28, 5.86, 3.98], [4.54, 2.41, 0.29], [9.05, 9.59, 10.17], [12.5, 9.78, 2.3], [11.98, 12.01, 11.79], [5.81, 2.67, 8.25], [2.15, 4.04, 7.5], [9.45, 1.15, 11.4], [2.45, 8.9, 10.9], [6.8, 10.12, 13.44]], "Te": [[7.08, 7.24, 13.54], [2.15, 1.39, 6.6], [5.8, 10.15, 6.32], [9.03, 12.69, 11.94], [0.25, 8.3, 12.56], [0.68, 11.84, 10.68], [8.94, 8.52, 7.51], [9.68, 4.81, 11.68], [12.54, 3.31, 4.66], [1.05, 4.46, 13.99], [13.44, 12.72, 4.33], [7.12, 5.71, 2.76], [5.35, 3.64, 5.44], [3.96, 6.42, 11.15], [10.45, 9.15, 4.22], [6.35, 13.82, 4.86], [13.87, 7.28, 1.94], [3.66, 13.29, 12.41], [0.93, 11.3, 0.82], [1.84, 11.49, 6.6], [6.65, 1.76, 11.18], [12.95, 6.8, 6.51], [2.75, 7.64, 7.19], [8.82, 12.74, 8.2], [1.56, 5.11, 4.83], [7.05, 10.07, 2.13], [10.02, 12.24, 1.77], [1.33, 2.92, 3.17], [10.78, 8.7, 13.68], [2.62, 14.02, 2.58], [7.37, 3.22, 0.53], [10.32, 5.12, 1.18], [11.91, 7.89, 10.38], [10.23, 2.41, 8.47], [3.1, 9.12, 3.59], [6.16, 9.77, 10.35], [7.11, 5.32, 8.69], [4.74, 13.54, 8.77]]}}, "density": {"method": "The volume that VASP's r²SCAN+rVV10 gave after the learned potential's quench.", "known_error": "It was about 4% under the measured density in 32 chalcogenide glasses and films.", "g_per_cm3": 5.48}, "thermal_conductivity": {"method": "Calculated by the harmonic theory of Allen and Feldman, in r²SCAN+rVV10 without spin, by our plane-wave PAW DFT code. That relaxed the cell's atoms again at its volume, to 0.003 eV/Å, and found its force constants by perturbation theory, at 300 eV and Γ. They were interpolated to 4×4×4 wavevectors, with the long-ranged forces of the Born charges. A mode's diffusivity sums its couplings to the others by the heat flux, and we gave that sum's delta function a Gaussian's standard deviation of 0.36 meV, which is four spacings of the lower half of the modes. The modes have Bose–Einstein statistics, and the structure is frozen at every temperature. Anharmonicity, the long free paths of sound waves, any electrons' heat and a film's interfaces are left out.", "known_error": "It usually reads low, and it failed its check on changes. For about 35 chalcogenide glasses and films at room temperature, it gave a median of about 0.75 of the measured value, and 0.6 to 1.15 for eight in ten. Most bulk selenides read about 0.7, as did Ge₂Sb₂Te₅, the best-measured film, while one laboratory's films and two Te-rich glasses mostly read high. It followed the changes among bulk Ge–Ga–Se glasses, but among like tellurides it did worse than assuming none. Other temperatures are unchecked, and many such glasses soften or crystallise below 600 K.", "at_300_k_w_per_m_k": 0.15, "along_x_y_and_z_at_300_k_w_per_m_k": [0.14, 0.149, 0.162], "by_temperature_w_per_m_k": {"100 K": 0.14, "150 K": 0.146, "200 K": 0.148, "250 K": 0.149, "300 K": 0.15, "400 K": 0.151, "500 K": 0.151, "600 K": 0.151}}, "dielectric_response": {"method": "Perturbation theory in r²SCAN+rVV10 by our DFT code, on one shifted k-point, with the ions' part from the harmonic modes at Γ. One soft mode can dominate that part in a cell.", "known_error": "These weren't checked against measurements, and defect levels in a quenched cell's gap can inflate them. In 99 chalcogenide cells the electronic constant was a median 6% above that of a method in VASP, and the static one 9%. In this cell, the program warned that the k-points may be too few for this response.", "electronic_dielectric_constant": 20.6, "static_dielectric_constant": 36.9, "mean_born_charges_e": {"As": 0.17, "Ge": 1.97, "Sb": 2.39, "Te": -1.84}}, "run_times": ["r²SCAN+rVV10 relaxation, perturbation theory with a field and Allen–Feldman sums in our DFT code (97 atoms): 1,113 s on 16 vCPUs (AMD EPYC)."]}